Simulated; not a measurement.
{"fragment": "SiH3SiHSiH3", "formula": "Si3H7", "covered_by": "Cl*, 12 in the cell, or 8.9 a nm²", "face": "Mo₃Si(110)", "about": "Part of a network of reactions for the thermal atomic layer deposition of Mo3Si on itself. The slab was cut from the crystal at rev-vdW-DF2's lattice (a = 4.891 Å), and is 6.7 Å thick, with its lowest 44% of atoms held and Si outermost. In rev-vdW-DF2 it had the lowest surface energy of 15 endings of 5 low-index faces that aren't polar, each in its smallest cell, at chemical potentials midway between those of the film's equilibria with its two neighbouring solids. In rev-vdW-DF2's tests of this slab with Cl, CO and an adatom, a finer k-mesh than the energies' moved an energy of adsorption by up to 0.008 eV (0.5%), a wider cell (where the site was the same) by 0.005 eV (0.3%), and more held layers by 0.05 eV (3.1%), where the percentages are of those energies' mean size.", "method": "Plane-wave PAW DFT in our DFT code. rev-vdW-DF2 made the structures and vibrations, from starts that learned potentials proposed, and r²SCAN+rVV10, optB88-vdW and RPBE are single points on those structures. optB88-vdW is close kin to rev-vdW-DF2, so their agreement shows little. RPBE has no dispersion, so it binds large fragments too weakly, to the slab and to each other. A star marks what is adsorbed. Energies are electronic, with no zero-point energy unless they say so. PET-MAD ran with D3 dispersion. The slab is Mo48Si24, with its lowest 32 atoms held, in a cell of 1.35 nm² by 25 Å, with a dipole correction. Its k-mesh is 2×2 shifted for structures and 3×3 shifted for energies, which are extrapolated from a Gaussian smearing of 0.2 eV. Each energy had a search for lower electronic states. rev-vdW-DF2's also tested for a magnet, and the other methods have spin only where it found one. In a bond or a structure the slab's atoms are marked (s) and the layer's (l), and z is from the slab's highest atom under the layer alone. Atoms count as bonded within 1.22 times the sum of their covalent radii plus 0.1 Å, and hollows of different stacking aren't told apart. Wavenumbers are with the slab held still, so by the reduced mass the stretch of a bond to one of its atoms is too low, by up to about half where that atom is much the lighter. The layer is held still too, so the stretch of a heavy atom's bond to one of its light atoms can be several times too low. The layer's copies are spectators, and whatever the equation names is added to them. Every structure has that same count, which stay whole on the slab but are arranged anew, and its energy is taken against the layer alone, as its own search arranged it, which needn't be the lowest way. What is added can squeeze the spectators into the rest of a small cell, which can cost more than on a wide face at this coverage. Only a metal atom that is added, bare or in a complex, may bond to spectators, and not if one of its ligands is their like. Any other bond to one counts as another species, and so as another step. Whether such a layer would form, or last at a process's temperature, isn't tested here.", "the_layer_alone_in_rev-vdW-DF2": {"copies_by_their_bonds": {"Cl to 1 Mo": 4, "Cl to 1 Si": 4, "Cl to 1 Mo and 1 Si": 4}}, "known_errors": ["Against 9 binding energies of H, O and small molecules on Ru, Rh and Ir, derived from measurements, the mean absolute error was 0.33 eV (29% of the mean size) in rev-vdW-DF2, 0.49 (43%) in r²SCAN+rVV10, 0.33 (29%) in optB88-vdW and 0.29 (25%) in RPBE. In rev-vdW-DF2, all of them were too strong. RPBE's error is mostly that of NH₃ and two alkanes, which it binds too weakly or not at all. In rev-vdW-DF2, 7 differences between them of over 0.2 eV (0.61 on average) were 25% off, and 100% had the right sign. So rev-vdW-DF2 missed our pass mark (0.2 eV and 25%, with differences under 50% off and 85% right in sign). Trends between faces are barely tested. No measured case had a halogen, a precursor or a large ligand, or was on Mo or a compound.", "That check is of clean faces. Among spectators only two values were checked, water's binding among O on Ru and CO's barrier to burning among O on Rh (with 0.44 of a layer, against the measured 0.5), and the mean absolute error was 0.18 eV (20% of the mean size) in rev-vdW-DF2, 0.33 (37%) in r²SCAN+rVV10, 0.18 (21%) in optB88-vdW and 0.27 (30%) in RPBE. These are too few for a pass.", "A lower arrangement may exist. A fragment that is no step's reactant has seldom had such a start.", "Of 161 random states and tops on covered faces, a search twice as long from another seed found one lower by over 0.1 eV for 29 (18%), by 1.12 eV at most, and only a higher one for 25. It found one for 1 of the 2 that had none.", "In 14 random cases with no spin in the narrower cells, VASP's r²SCAN+rVV10 gave the saddles' heights over their two ends within 0.008 eV of this program's on average (1.0% of their mean size), and 0.04 eV at worst."], "search": "The learned potential PET-MAD relaxed 64 starts, and then 48 changes to the lowest. Some were set aside, as it bonded to a spectator (24 starts); a spectator rose out of contact with the slab (13 starts); it broke up (1 start). Another learned potential relaxed the lowest again. DFT relaxed 3 of the proposed structures.", "reaction": "3 SiH4(g) → SiH3SiHSiH3* + 2.5 H2(g)", "its_energy_eV": {"covered": {"rev-vdW-DF2": 0.36, "r²SCAN+rVV10": 0.41, "optB88-vdW": 0.59, "RPBE": 2.39, "range": "2.03 eV, 217% of their mean size (0.23 eV without RPBE)", "signs": "agree"}, "clean": {"rev-vdW-DF2": -2.1, "r²SCAN+rVV10": -2.21, "optB88-vdW": -1.83, "RPBE": -1.09}}, "rise_from_the_clean_face_eV": {"rev-vdW-DF2": 2.46, "r²SCAN+rVV10": 2.62, "optB88-vdW": 2.42, "RPBE": 3.47, "range": "1.05 eV, 38% of their mean size (0.20 eV without RPBE)", "signs": "agree"}, "in_rev-vdW-DF2": {"bonded": "Si to 2 Mo and 1 Si; H to 1 Mo", "bonded_on_the_clean_face": "Si to 2 Mo and 2 Si; H to 1 Mo (×2); Si to 2 Mo and 1 Si", "bonds_to_the_slab_Å": {"Si5–Si(s)": [2.46], "Si5–Mo(s)": [2.65, 2.73], "H6–Mo(s)": [1.89]}, "own_bonds_Å": {"Si1–H2": 1.49, "Si1–H3": 1.49, "Si1–H4": 1.49, "Si1–Si5": 2.41, "Si5–H6": 1.63, "Si5–Si7": 2.45, "Si7–H8": 1.49, "Si7–H9": 1.48, "Si7–H10": 1.5}, "bader_charge_e": 0.12, "bader_charges_e": {"Si1": 2.1, "Si5": 0.29, "Si7": 2.05}, "work_function_eV": {"the_layer_alone": 5.84, "with_it": 5.32}, "wavenumbers_cm-1": "82 100 116 136 162 185 223 271 340 387 400 461 486 496 547 638 801 827 879 902 929 950 1313 1462 2109 2152 2169 2180 2183 2212", "to_the_nearest_spectators_Å": ["H6–Cl(l) 2.70", "H9–Cl(l) 2.76", "H9–Cl(l) 2.91"], "structure_Å": "Si1 0.00 0.00 3.50; H2 0.98 1.09 3.25; H3 0.65 -1.21 4.07; H4 -1.05 0.49 4.43; Si5 -1.20 -0.68 1.52; H6 -0.38 -2.03 1.14; Si7 -2.98 -1.45 3.02; H8 -3.36 -0.34 3.94; H9 -4.16 -2.14 2.44; H10 -2.14 -2.40 3.82; Mo(s) -0.50 -2.02 -0.75; Mo(s) -1.22 0.94 -0.57; Si(s) -2.89 -1.16 -0.19; Cl(l) 1.13 -4.03 2.15; Cl(l) -6.89 -2.11 2.05; Cl(l) -5.20 -4.74 1.63"}, "run_times": ["a search for a fragment's layers with the learned potential PET-MAD (92 atoms): 3,029 s on 16 vCPUs (AMD EPYC).", "anneals by molecular dynamics, and relaxations with a learned potential, and not DFT (84 atoms): 100 s on one shared H100.", "relaxations with a learned potential, and not DFT, 2 runs (84 to 94 atoms): 2 s each on one shared H100.", "rev-vdW-DF2 relaxation of a slab in our DFT code, 8 runs (84 to 94 atoms): 75 to 137 s each on 16 vCPUs (AMD EPYC).", "rev-vdW-DF2 single point on a slab in our DFT code, with a search for lower electronic states, 4 runs (84 to 94 atoms): 36 to 311 s each on 16 vCPUs (AMD EPYC).", "a search for a fragment's poses with the learned potential PET-MAD (82 atoms): 617 s on 16 vCPUs (AMD EPYC).", "a search for a fragment's poses among spectators with the learned potential PET-MAD (94 atoms): 428 s on 16 vCPUs (AMD EPYC).", "r²SCAN+rVV10 single point on a slab in our DFT code, with a search for lower electronic states, 2 runs (84 to 94 atoms): 130 to 141 s each on 16 vCPUs (AMD EPYC).", "optB88-vdW single point on a slab in our DFT code, with a search for lower electronic states, 2 runs (84 to 94 atoms): 44 to 96 s each on 16 vCPUs (AMD EPYC, Intel Xeon).", "RPBE single point on a slab in our DFT code, with a search for lower electronic states, 2 runs (84 to 94 atoms): 42 to 47 s each on 16 vCPUs (AMD EPYC).", "rev-vdW-DF2 force constants of an adsorbate by finite differences in our DFT code, 2 runs (94 atoms): 392 to 1,126 s each on 16 vCPUs (AMD EPYC, Intel Xeon)."]}